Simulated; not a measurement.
{"formula": "Na2SnF4", "space_group": "C2/c", "property": "refractive index and optical absorption", "method": {"name": "r²SCAN by independent particles, moved to HSE06's gap, without excitons, local fields, phonons or spin–orbit coupling", "program": "dft", "known_error": "In our tests on 54 crystals with direct gaps over 1.2 eV, it missed the refractive index measured below the gap by 3% on average, while Abbe numbers were about a quarter too high, and absorption near the edge was often only half the measured."}, "notes": ["The onsets rest on HSE06's gap, which is too narrow in such halides, and leave out excitons, which lower a real edge and so take back part of that error. In our tests on five, that gap lay from 1.5 eV under the measured edge of absorption to 0.3 above it.", "Coordinates of k are in the reciprocal axes of the conventional cell.", "The remaining notes are on the crystal's structure and ground state.", "The gap of a halide in r²SCAN is typically 25 to 35% too narrow, by our tests."], "values": {"refractive_index_at_long_wavelengths": 1.58, "electronic_permittivity": 2.5, "refractive_index_at_589_nm": 1.61, "refractive_index_at_589_nm_by_polarisation": {"along b": 1.59, "at 4° from c": 1.61, "nearly perpendicular to the bc plane": 1.62}, "birefringence_at_long_wavelengths": 0.027, "birefringence_at_589_nm": 0.032, "abbe_number": 28, "onset_of_direct_absorption_at_1_per_μm_eV": 5.59, "onset_above_band_gap_eV": 0.22, "onset_of_direct_absorption_at_10_per_μm_eV": 5.7, "direct_absorption_at_589_nm_per_μm": 0, "efficiency_of_an_ideal_solar_cell_0.5_μm_thick_by_direct_absorption_percent": 0.0}, "structure": {"cell": {"a": 10.966, "b": 5.86, "c": 7.747, "beta": 121.09}, "sites": [["Na", "8f", 0.1747, 0.1178, 0.3061], ["Sn", "4e", 0, 0.5967, 0.25], ["F", "8f", 0.0332, 0.3113, 0.4345], ["F", "8f", 0.2253, 0.4975, 0.3649]], "relaxed_in": "r²SCAN", "starting_structure": "a calculated one from the Alexandria database"}, "ground_state": {"method": "r²SCAN", "program": "dft", "energy_above_hull_meV_per_atom": 63, "magnetic_order": "none"}, "notes_on_the_results": {"notes": ["Every transition is moved up by 0.72 eV, which makes the least direct gap 5.54 eV, as in HSE06. The band gap in HSE06 is 5.37 eV, and without phonons nothing is absorbed between the two.", "The transition across r²SCAN's least direct gap, at the zone-boundary point k = (1, 0, 0), is forbidden or nearly so: its Kane energy 2|p|²/m is under 0.01 eV. The first transition at that point whose mean Kane energy is 1 eV or more lies 0.20 eV higher.", "The polarisations' onsets lie close together: their spread, from where one reaches 1 per μm to where all do, is 0.07 eV.", "Up to 13 eV, the mean ε₂, smoothed by 0.1 eV, has a peak of 4.9 at 6.0 eV."]}, "run_times": {"this_property": ["HSE06 single point with band energies (14 atoms, 30 k-points, bands at 6 k-points): 17 s on 16 vCPUs (Intel Xeon).", "r²SCAN single point with independent-particle optics (14 atoms, 100 k-points, 105 bands, k·p interpolation between the k-points): 70 s on 4 vCPUs (Intel Xeon).", "r²SCAN single point with independent-particle optics (14 atoms, 100 k-points, 1 k-point for the optics, 28 empty bands): 28 s on 4 vCPUs (Intel Xeon).", "Together these used 11 vCPU-minutes."]}}